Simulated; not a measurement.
{"property": "how strain changes a hop's barrier", "host": "zinc-blende BAs", "formula": "BAs", "defect": "an interstitial He", "symbol": "He_i", "method": "Plane-wave PAW DFT, in a supercell of 256 sites with one k-point away from Γ, Gaussian smearing of 0.01 eV and no symmetry, at 0 K and without vibrations, dispersion or spin–orbit coupling. The starts are the lowest form and the highest saddle of the lowest path for long-range travel that a search with elastic bands had found in r²SCAN, without strain and with an older build. r²SCAN relaxed the atoms to 0.005 eV/Å without strain, and to 0.01 at each strain of the series. The saddle, to twice those forces, came from a minimum-mode search that tested its curvature and order once but not its ends, and was mostly followed by relaxations across that mode and our own Newton steps along it. HSE06 and PBEsol each moved the atoms again, without strain. Each method has its own lattice and elastic constants, and its cutoff's middle is 450 eV in r²SCAN, 390 eV in HSE06 and 390 eV in PBEsol. Each relaxed cell was searched for lower electronic states. A strained one starts from the unstrained structure and magnetic order, so another form may come lower under strain. Dipoles come from the stress less the perfect supercell's, averaged over the defect's own symmetry.", "known_error": "This kind missed its check against measurements. The main methods missed five measured migration volumes, all small, by 93% of their mean size on average. Only one was in a host with a gap, germanium, where r²SCAN has the right sign but over twice the size. No saddle's anisotropy was checked. A migration volume can depend on the supercell's size, mostly in oxides and Ge. In r²SCAN a larger supercell changed 13 of 77 migration volumes by over 10% and 0.5 Å³, with a median of 19% among those. Ten of them were among the 32 in oxides, and two among the five in Ge.", "definitions": "Strain and stress are positive in tension. The conventional cell's a lies along x and its b in the plane of x and y, and tensors are listed as xx, yy, zz, yz, xz and xy. The elastic dipole is minus the formation energy's slope in the strain, with the atoms' chemical potentials fixed. The relaxation volume is that energy's slope in the pressure, where 1 Å³ is 6.24 meV/GPa. It's the crystal's change of volume at a fixed number of sites. An atom's listed neighbours are only its nearest, and may leave out bonds that are over about a tenth longer. The barrier is the saddle's energy over the lowest form's, which needn't lie beside it, and leaves out the defect's formation. The migration dipole is the saddle's less the mean over the lowest form's orientations, and a positive migration volume means that pressure raises the barrier. Under biaxial strain the crystal is a film on the named plane with a free face, and under uniaxial stress a bar along the named direction with free sides, both by linear elasticity. Slopes are for the printed orientation under each equivalent plane or direction. The series takes at each sign the one that lowers the energy most, as if the defect could turn, and does so for the form and the saddle separately, so it gives the easiest copy of this hop, which needn't be enough for long-range travel. The barrier's slopes hold only while a strain splits the lowest form's orientations by less than kT.", "notes": ["This charge needn't be the stable one at a given Fermi level."], "host_crystal": {"space_group": "F-43m", "a_b_c_Å": {"r²SCAN": [4.785, 4.785, 4.785], "HSE06": [4.771, 4.771, 4.771], "PBEsol": [4.768, 4.768, 4.768]}, "volume_per_atom_Å3": {"r²SCAN": 13.69, "HSE06": 13.58, "PBEsol": 13.55}, "bulk_modulus_GPa": {"r²SCAN": 140, "HSE06": 146, "PBEsol": 140}, "elastic_constants_in_r²SCAN_GPa": {"C11": 289, "C12": 66, "C44": 157}, "band_gap_eV": {"r²SCAN": 1.38, "HSE06": 1.82, "PBEsol": 1.08}, "gap_under_pressure_meV_per_GPa": {"r²SCAN": -7.0, "HSE06": -6.7, "PBEsol": -7.1}}, "lowest_form": {"charge": 0, "net_spin_μB": 0, "structure_in_r²SCAN": {"point_group_within_0.04_Å": "-43m", "in_words": "One He lies between the sites, with 4 B at 2.11 Å and 6 As at 2.42 Å.", "nearest_atoms_Å": ["He 0.00 0.00 0.00", "B 1.22 1.22 1.22", "B 1.22 -1.22 -1.22", "B -1.22 1.22 -1.22", "B -1.22 -1.22 1.22", "As 0.00 0.00 2.42", "As 0.00 0.00 -2.42", "As 0.00 -2.42 0.00", "As 2.42 0.00 0.00", "As -2.42 0.00 0.00", "As 0.00 2.42 0.00"]}, "Bader_charges_and_volumes_in_r²SCAN": "He -0.09 e and 4.1 Å³; the perfect host's As -0.21 e and 18.7 Å³; the perfect host's B +0.21 e and 8.7 Å³", "elastic_dipole_eV": {"r²SCAN": [4.3, 4.3, 4.3, 0.0, 0.0, 0.0], "HSE06": [4.2, 4.2, 4.2, 0.0, 0.0, 0.0], "PBEsol": [4.0, 4.0, 4.0, 0.0, 0.0, 0.0]}, "relaxation_volume_Å3": {"r²SCAN": 4.9, "HSE06": 4.6, "PBEsol": 4.5}}, "saddle": {"charge": 0, "net_spin_μB": 0, "structure_in_r²SCAN": {"point_group_within_0.04_Å": "3m", "in_words": "One He lies between the sites, with 3 B at 2.06 Å and 3 As at 2.08 Å.", "nearest_atoms_Å": ["He 0.00 0.00 0.00", "B 1.88 0.61 0.61", "B -0.61 0.61 -1.88", "B -0.61 -1.88 0.61", "As 0.67 -0.67 1.85", "As -1.85 -0.67 -0.67", "As 0.67 1.85 -0.67"]}, "Bader_charges_and_volumes_in_r²SCAN": "He -0.10 e and 4.2 Å³", "elastic_dipole_eV": {"r²SCAN": [6.2, 6.2, 6.2, -3.3, 3.3, 3.3], "HSE06": [6.2, 6.2, 6.2, -3.3, 3.3, 3.3], "PBEsol": [5.9, 5.9, 5.9, -3.2, 3.2, 3.2]}, "relaxation_volume_Å3": {"r²SCAN": 7.1, "HSE06": 6.8, "PBEsol": 6.8}}, "hop": {"largest_moves_between_its_ends": "He by (-1.2, 1.2, 1.2) Å", "barrier_eV": {"r²SCAN": 1.27, "HSE06": 1.27, "PBEsol": 1.22}, "migration_dipole_eV": {"r²SCAN": [1.9, 1.9, 1.9, -3.3, 3.3, 3.3], "HSE06": [2.0, 2.0, 2.0, -3.3, 3.3, 3.3], "PBEsol": [2.0, 2.0, 2.0, -3.2, 3.2, 3.2]}, "migration_volume_Å3": {"r²SCAN": 2.2, "HSE06": 2.2, "PBEsol": 2.2}, "slopes_of_the_barrier": {"meV_per_%_of_biaxial_strain": {"(0 0 1), (0 1 0), (1 0 0)": {"r²SCAN": -30, "HSE06": -30, "PBEsol": -29}}, "meV_per_%_of_strain_under_uniaxial_stress": {"[1 1 0], [0 1 -1], [1 0 1]": {"r²SCAN": -49, "HSE06": -48, "PBEsol": -47}, "[1 -1 0], [1 0 -1], [0 1 1]": {"r²SCAN": 19, "HSE06": 19, "PBEsol": 18}}}, "classical_rates_with_an_assumed_prefactor_of_1e13_per_s": {"at_400_°C": {"log10_of_hops_per_s": {"r²SCAN": 3.5, "HSE06": 3.5, "PBEsol": 3.9}, "factor_at_1_GPa_of_pressure": {"r²SCAN": 0.79, "HSE06": 0.79, "PBEsol": 0.79}, "range_of_the_methods_in_decades": 0.4}}}, "agreement_of_the_methods": "Each of the defect's volumes and slopes has 3 methods. Of the 6 that aren't close to zero, they agree on every sign, and their range is a median 5% of the largest size.", "series_in_r²SCAN": {"hydrostatic_pressure": {"volume_change_%": [-1.5, 0.0, 1.5], "pressure_GPa": [2.18, 0.0, -2.04], "lowest_form": {"change_in_formation_energy_meV": [65, 0, -63], "mean_distance_from_He_to_its_4_nearest_B_Å": [2.102, 2.112, 2.123]}, "saddle": {"change_in_formation_energy_meV": [95, 0, -92], "mean_distance_from_He_to_its_3_nearest_B_Å": [2.053, 2.064, 2.076]}, "barrier_eV": [1.296, 1.267, 1.238]}, "biaxial_strain_on_(0 0 1)_unless_another_is_named": {"strain_%": [-2.0, -1.0, 0.0, 1.0, 2.0], "stress_GPa": [-7.02, -3.38, 0.0, 3.12, 6.01], "volume_change_per_unit_strain": 1.54, "lowest_form": {"change_in_formation_energy_meV": [143, 69, 0, -64, -122], "mean_distance_from_He_to_its_4_nearest_B_Å": [2.09, 2.101, 2.112, 2.123, 2.135]}, "saddle": {"change_in_formation_energy_meV": [197, 97, 0, -95, -187], "mean_distance_from_He_to_its_3_nearest_B_Å": [2.041, 2.053, 2.064, 2.076, 2.088]}, "barrier_eV": [1.321, 1.295, 1.267, 1.236, 1.202]}, "uniaxial_stress_along_[1 1 0]_unless_another_is_named": {"strain_%": [-1.0, 0.0, 1.0], "stress_GPa": [-3.29, 0.0, 3.1], "volume_change_per_unit_strain": 0.76, "lowest_form": {"change_in_formation_energy_meV": [33, 0, -32], "mean_distance_from_He_to_its_4_nearest_B_Å": [2.107, 2.112, 2.118]}, "saddle": {"direction": ["[1 -1 0]", null, "[1 1 0]"], "change_in_formation_energy_meV": [13, 0, -80], "mean_distance_from_He_to_its_3_nearest_B_Å": [2.061, 2.064, 2.073]}, "barrier_eV": [1.247, 1.267, 1.219]}}, "run_times": ["r²SCAN relaxation and search for lower states of the perfect supercell, in the DFT code (256 atoms): 276 s on 16 vCPUs (AMD EPYC).", "r²SCAN relaxation and search for lower states, in the DFT code (257 atoms): 405 s on 16 vCPUs (Intel Xeon 6975P-C).", "r²SCAN relaxations and searches for lower states under strain of the perfect supercell, in the DFT code, 4 runs (256 atoms): 374 to 637 s each on 16 vCPUs (AMD EPYC, Intel Xeon).", "r²SCAN relaxations and searches for lower states under strain, in the DFT code (257 atoms): 2,322 s on 16 vCPUs (Intel Xeon 6975P-C).", "r²SCAN saddle search and search for lower states, in the DFT code (257 atoms): 1,462 s on 16 vCPUs (AMD EPYC 9755).", "r²SCAN saddle searches and searches for lower states under strain, in the DFT code (257 atoms): 2,109 s on 16 vCPUs (Intel Xeon 6975P-C).", "HSE06 relaxation and search for lower states of the perfect supercell, in the DFT code (256 atoms): 41 s on one H200.", "HSE06 relaxation and search for lower states, in the DFT code (257 atoms): 46 s on one H100.", "HSE06 saddle search and search for lower states, in the DFT code (257 atoms): 50 s on one H100.", "PBEsol relaxation and search for lower states of the perfect supercell, in the DFT code (256 atoms): 328 s on 16 vCPUs (AMD EPYC 9755).", "PBEsol relaxation and search for lower states, in the DFT code (257 atoms): 245 s on 16 vCPUs (Intel Xeon 6975P-C).", "PBEsol saddle search and search for lower states, in the DFT code (257 atoms): 227 s on 16 vCPUs (Intel Xeon 6975P-C)."]}